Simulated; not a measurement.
{"formula": "CdIn2Te4", "space_group": "I-4", "property": "lattice thermal conductivity", "of": {"temperature_K": 600}, "method": {"name": "the phonons' Boltzmann equation with three-phonon, four-phonon and isotope scattering, and wave-like tunnelling between branches, on forces from r²SCAN+rVV10", "program": "The DFT code, phono3py 4.13 and FourPhonon 1.3, with our own scripts for the force constants", "known_error": "In our test of r²SCAN near 300 K on 44 crystals that are bonded in three dimensions, it lay typically 13% above single crystals' measured values and 50% above polycrystals', and one in ten was off by a factor of 2."}, "notes": ["The conductivity is a mean over directions, for the perfect lattice as it is at 0 K, whether or not that survives to this temperature.", "The force constants were fitted to the forces in 206 randomly displaced supercells, with Born charges found by perturbation theory with r²SCAN.", "The strongest bonds set the cubic forces' share, which says little of a loosely held atom.", "The carriers' medians are weighted by the heat that each mode carries, and that of the free path needn't be the product of the other two. These medians follow whichever modes still carry the heat, so more scattering can raise them.", "Branches are counted from the lowest at each wavevector.", "The phonons' mesh has 1,694 wavevectors, and a listed mode's share of the heat is that of all its equivalent wavevectors together. The modes nearest Γ also stand for the longer waves that the mesh misses, so their shares, and those of the lowest frequencies, depend on the mesh. The four-phonon rates are sampled at random, so the lifetime and share of a mode that is scattered mostly that way can be far off.", "Tunnelling between branches is in the conductivity, and is left out of the shares of the heat and of the medians.", "An element's sites are numbered in the order in which the structure lists them.", "Wavevectors q are in the reciprocal axes of the conventional cell.", "The values leave out spin–orbit coupling.", "The remaining notes are on the crystal's structure and ground state.", "The gap in r²SCAN+rVV10 is typically 20 to 30% too narrow, by our tests.", "With spin–orbit coupling a gap in r²SCAN+rVV10 is usually too narrow, so it needn't be nearer the real one than the gap without."], "structure": {"cell": {"a": 6.292, "c": 12.475}, "sites": [["Cd", "2a", 0, 0, 0], ["In", "2b", 0, 0, 0.5], ["In", "2c", 0, 0.5, 0.25], ["Te", "8g", 0.2236, 0.2721, 0.6376]], "relaxed_in": "r²SCAN+rVV10", "starting_structure": "a measured one from the Crystallography Open Database"}, "values": {"conductivity_W_per_m_K": 1.2, "conductivity_by_axis_W_per_m_K": {"a": 1.2, "b": 1.2, "c": 1.3}, "isotopically_pure_conductivity_W_per_m_K": 1.2, "conductivity_in_100_nm_grains_W_per_m_K": 0.91, "conductivity_by_axis_within_one_100_nm_grain_W_per_m_K": {"a": 0.89, "b": 0.89, "c": 0.95}, "frequency_below_which_heat_is_carried_in_100_nm_grains_cm-1": {"50%": 29, "90%": 53}, "percent_of_heat_by_the_lowest_three_branches_in_100_nm_grains": 79, "lattice_thermal_diffusivity_mm2_per_s": 1.0, "isochoric_heat_capacity_MJ_per_m3_K": 1.17, "heat_carriers": {"median_free_path_nm": 26, "median_speed_km_per_s": 1.4, "median_lifetime_ps": 16, "percent_of_heat_capacity_that_carries_half_the_heat": 1.3}, "frequency_below_which_heat_is_carried_cm-1": {"50%": 26, "90%": 49}, "percent_of_heat_by_frequency_cm-1": {"0 to 10": 9, "10 to 20": 26, "20 to 30": 29, "30 to 40": 20, "40 to 50": 7, "50 to 60": 4, "over 60": 5}, "percent_of_heat_by_branch": {"1": 31, "2": 30, "3": 23, "4": 3, "5": 3, "6": 3, "7 to 21": 7}, "modes_that_carry_the_most_heat": [{"branch": 3, "at": "q = (1/11, 0, 1/7)", "equivalent_wavevectors": 8, "frequency_cm-1": 18, "speed_km_per_s": 2.9, "lifetime_ps": 30, "percent_of_heat": 2.7}, {"branch": 3, "at": "q = (1/11, 0, 0)", "equivalent_wavevectors": 4, "frequency_cm-1": 13, "speed_km_per_s": 2.6, "lifetime_ps": 55, "percent_of_heat": 2.5}, {"branch": 1, "at": "q = (1/11, 0, 1/7)", "equivalent_wavevectors": 8, "frequency_cm-1": 7, "speed_km_per_s": 1.3, "lifetime_ps": 120, "percent_of_heat": 2.2}, {"branch": 2, "at": "q = (1/11, 0, 0)", "equivalent_wavevectors": 4, "frequency_cm-1": 9, "speed_km_per_s": 1.8, "lifetime_ps": 89, "percent_of_heat": 2.0}, {"branch": 1, "at": "q = (1/11, 0, 0)", "equivalent_wavevectors": 4, "frequency_cm-1": 8, "speed_km_per_s": 1.8, "lifetime_ps": 89, "percent_of_heat": 1.9}, {"branch": 3, "at": "q = (0, 0, 1/7)", "equivalent_wavevectors": 2, "frequency_cm-1": 10, "speed_km_per_s": 2.7, "lifetime_ps": 97, "percent_of_heat": 1.8}, {"branch": 2, "at": "q = (1/11, 0, 1/7)", "equivalent_wavevectors": 8, "frequency_cm-1": 12, "speed_km_per_s": 1.9, "lifetime_ps": 40, "percent_of_heat": 1.6}, {"branch": 3, "at": "q = (1/11, 1/11, 1/7)", "equivalent_wavevectors": 8, "frequency_cm-1": 25, "speed_km_per_s": 2.9, "lifetime_ps": 19, "percent_of_heat": 1.6}], "heat_capacity_weighted_anharmonic_linewidth_percent_of_frequency": 3.1, "that_linewidth_without_four_phonon_scattering_percent": 1.8, "cubic_forces_at_classical_thermal_displacements_percent_of_harmonic": 29, "four_phonon_percent_of_heat_carrying_phonons_scattering": 22, "tunnelling_percent_of_conductivity": 6}, "ground_state": {"method": "r²SCAN+rVV10", "program": "dft", "energy_above_hull_meV_per_atom": 0, "magnetic_order": "none"}, "notes_on_the_results": {"notes": ["The conductivity would be 31% higher without four-phonon scattering, and 1% lower in the relaxation-time approximation.", "Our own correction for the longest sound waves, which phono3py's mesh samples poorly, gives 9% of the conductivity.", "The grains' walls are taken to scatter every phonon. The conductivity in grains includes 0.08 W/(m K) of tunnelling, which was calculated again with the walls' scattering added to the modes' widths. The values by axis within one grain include tunnelling.", "Tunnelling isn't calculated again for the mean values without four-phonon scattering and with one isotope of each element, but is held at 0.07 W/(m K).", "By the fitted force constants, the lowest optical mode at Γ is 46 cm⁻¹, moving the atoms mostly perpendicular to c, with 54% of its kinetic energy on Te, 24% on Cd and 22% on In (16% on In2); and the lowest mode of the waves that double the cell, at q = (1/2, 1/2, 0), is 24 cm⁻¹, with 55% of its kinetic energy on Te, 31% on In (20% on In2 and 11% on In1) and 14% on Cd. Under 40 cm⁻¹ the fit can be off by tens of cm⁻¹, and can hide a weak instability. A mode can be low because its atoms are heavy, so these shares needn't show which atom is held most loosely.", "A separate calculation of its harmonic spectrum, by frozen waves, found no imaginary mode at its own wavevectors."]}, "run_times": {"this_property": ["Drawing of randomly displaced supercells: 2 s on 4 vCPUs (AMD EPYC).", "r²SCAN+rVV10 single point, 209 runs: from 11 s (21 atoms, 9 k-points) to 4.8 min (35 atoms, 12 k-points) on 4 vCPUs, summing to 2.4 h.", "r²SCAN+rVV10 single point (35 atoms, 9 k-points): 22 s on 16 vCPUs (AMD EPYC).", "r²SCAN DFPT permittivity and Born charges with their ground state (7 atoms, 5×5×5 k-mesh, 9×9×9 k-mesh for the density and further k-points of its own for the field's response): 2.1 min on 16 vCPUs (Intel Xeon).", "phono3py and FourPhonon, phonon Boltzmann transport with three-phonon scattering and randomly sampled four-phonon processes, after a fit of force constants to given forces (7 atoms, 1,694 three-phonon q-points): 5.9 min on 16 vCPUs (AMD EPYC).", "Together these used 12 vCPU-hours."]}}